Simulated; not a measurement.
{"formula": "SrMgPd4Sb2", "space_group": "R-3m", "property": "plasma frequency and Fermi velocity", "method": {"name": "r²SCAN", "program": "The DFT code and BoltzTraP2 26.3.1", "known_error": "In our tests on 28 metals, its plasma frequencies missed the measured ones by 13% in the median and were mostly too high, most of all in the magnets Fe and FeSn, at 1.7 and 2.6 times the measured."}, "notes": ["BoltzTraP2 interpolated the bands from 1008 irreducible k-points. The sums over the Fermi surface are at 300 K, without spin–orbit coupling. The plasma frequency is Drude's, unscreened. All electrons are taken to have one mean free path λ, which isn't calculated. Correlations that make electrons heavier are left out."], "values": {"plasma_frequency_eV": 4.41, "rms_fermi_velocity_1e5_m_per_s": 6.05, "resistivity_times_mean_free_path_1e-16_ohm_m2": 17.2, "lowest_plasma_frequency_eV": 1.61, "highest_plasma_frequency_eV": 5.28, "resistivity_times_mean_free_path_along_best_axis_1e-16_ohm_m2": 12.6, "resistivity_times_mean_free_path_along_worst_axis_1e-16_ohm_m2": 63.3}, "structure": {"cell": {"a": 4.531, "c": 27.408}, "sites": [["Sr", "3a", 0, 0, 0], ["Mg", "3b", 0, 0, 0.5], ["Pd", "6c", 0, 0, 0.1398], ["Pd", "6c", 0, 0, 0.4075], ["Sb", "6c", 0, 0, 0.243]], "relaxed_in": "r²SCAN", "starting_structure": "a calculated one from the Alexandria database"}, "ground_state": {"method": "r²SCAN", "program": "dft", "energy_above_hull_meV_per_atom": 75, "magnetic_order": "none"}, "notes_on_the_results": {"notes": ["The plasma frequency is 5.28 eV in the ab plane and 1.61 along c, with a root mean square of 4.41. On their own k-mesh, these sums have 0.41 states per eV and atom at the Fermi level.", "The resistivity times λ is 12.6 × 10⁻¹⁶ Ω m² in the ab plane and 63.3 along c, with a harmonic mean of 17.2."]}, "run_times": {"this_property": ["r²SCAN single point with band energies (8 atoms, 338 k-points, bands at 58 k-points): 18 s on 4 vCPUs (AMD EPYC).", "r²SCAN single point with band energies, 6 runs (8 atoms, 338 k-points): from 11 s (bands at 144 k-points) to 21 s (bands at 1,008 k-points) on 16 vCPUs (AMD EPYC), summing to 1.8 min.", "BoltzTraP2, band interpolation and Boltzmann transport, 4 runs (8 atoms): from 8 s (5 bands, 58 irreducible k-points) to 11 s (6 bands, 1,008 irreducible k-points) on 4 vCPUs (AMD EPYC), summing to 36 s.", "Together these used 32 vCPU-minutes."]}}